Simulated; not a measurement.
{"formula": "PuZn2", "space_group": "Fd-3m", "property": "relaxed structure and formation energy", "method": {"name": "r²SCAN", "program": "dft", "known_error": "On compounds of Pa to Cm in our tests, with or without rVV10, it missed over 50 measured formation enthalpies by 0.07 to 0.08 eV per atom and 147 volumes by 2.2% on average."}, "notes": ["A learned potential took the relaxation's first steps, and DFT finished it. No distortion of lower symmetry was looked for, except any that an order of spins or orbitals brings, so the crystal may be unstable against one.", "The values with spin–orbit coupling rest on a further run, with no atom moved and the spins started along c. All the others leave it out. With Pa to Cm we haven't tested the coupling's effect on the formation energy against measurement, and it can differ much between functionals and between programs.", "The hull is built from a list of measured and predicted phases of these elements, in the same method. Most of those were relaxed by a learned potential and then loosely by DFT, which in a few left the potential's cell as it was.", "In our tests the cohesive energies of Th to Cm missed by up to 1 eV per atom.", "The density takes Pu's mass number as 244.", "The states at the Fermi level are averaged over about 0.1 eV.", "A real form can lie above another if it is made at high pressure or temperature. DFT can also misrank two forms, as r²SCAN puts rutile above anatase, and hcp Co above bcc.", "A partly filled 5f shell has several states in r²SCAN, and a calculation can end in one that is up to 0.1 eV per atom above the lowest, with another gap and another ranking of the magnetic orders. In our tests, r²SCAN's volumes for metals with moments on plutonium ran from 6% too small to 10% too large.", "The moments on plutonium are the spins alone, without the orbital moment, which opposes the spin and is usually as large or larger. The real moments on plutonium, and their order, may be quite different, and in many such metals they vanish. With five 5f electrons plutonium's real moment is about 1 μB at most, and with six it is zero, so a larger spin here doesn't mean a larger real moment.", "Plutonium has no stable isotope, so this crystal is radioactive.", "DFT can miss strong correlation in the 5f bands of plutonium, so the real states at the Fermi level may be quite different.", "r²SCAN can give a metal moments that are too large, or that the real one lacks, and can choose the wrong order."], "caution": "Some of these results are doubtful; see the notes after them.", "values": {"formation_energy_eV_per_atom": -0.278, "energy_above_hull_meV_per_atom": 41, "cohesive_energy_eV_per_atom": 2.34, "band_gap_eV": 0.0, "states_at_fermi_level_per_eV_per_atom": 0.71, "unenhanced_sommerfeld_coefficient_mJ_per_K2_per_mol_of_atoms": 1.67, "density_g_per_cm3": 11.04, "volume_Å3_per_atom": 18.79, "magnetic_order": "antiferromagnetic", "kind_of_order_is_decided_in_this_method": true, "net_moment_μB_per_formula_unit": 0.0, "formation_energy_with_spin_orbit_eV_per_atom": -0.256, "band_gap_with_spin_orbit_eV": 0.0, "states_at_fermi_level_with_spin_orbit_per_eV_per_atom": 0.93, "dimensions_of_bonding": 3, "is_polar": false, "nearest_neighbours_Å": {"Zn–Zn": 2.71, "Pu–Zn": 3.18}, "neighbours": {"Pu": "12 Zn at 3.18 Å and 4 Pu at 3.32 Å", "Zn": "6 Zn at 2.71 Å and 6 Pu at 3.18 Å [icosahedron]"}, "lowest_mixture_of_other_formulas": [{"formula": "PuZn3", "space_group": "Pnma", "share_of_atoms": 0.667, "formation_energy_eV_per_atom": -0.246, "structure_is_by_analogy": true}, {"formula": "PuZn", "space_group": "Pm-3m", "share_of_atoms": 0.333, "formation_energy_eV_per_atom": -0.228, "structure_is_by_analogy": true}], "energy_above_that_mixture_meV_per_atom": -38}, "measured": ["Measured at an unlisted temperature: a = 7.760 Å (Extract. Phys. Met. Plutonium and Alloys 1959, 169, 1960; COD 1523419). The relaxed volume is 3.5% smaller.", "Measured: density 10.54 g/cm³ (Cu2Mg type, X-ray density).", "Measured: density 10.54 g/cm³ (Cu2Mg type, from X-ray cell).", "Measured: volume 19.47 Å³/atom (diffraction)."], "structure": {"origin_choice": 2, "cell": {"a": 7.669}, "sites": [["Pu", "8a", 0.125, 0.125, 0.125], ["Zn", "16d", 0.5, 0.5, 0.5]], "relaxed_in": "r²SCAN", "before_relaxation": {"source": "a measured one from the Crystallography Open Database", "space_group": "Fd-3m", "origin_choice": 2, "cell": {"a": 7.76}, "sites": [["Pu", "8a", 0.125, 0.125, 0.125], ["Zn", "16d", 0.5, 0.5, 0.5]]}}, "notes_on_the_results": {"notes": ["The formation energy is relative to distorted δ-Pu (not its usual form, antiferromagnetic in r²SCAN, unlike the real metal) and hcp Zn.", "The crystal lies 41 meV per atom above another structure of this formula, one built by analogy with a form of SmZn₂, in space group P6/mmm. That structure has a formation energy of −0.318 eV per atom and 18.8 Å³ per atom, and is listed with 6 atoms in its primitive cell. On its own mesh of k-points, that structure's gap is zero in r²SCAN.", "The relaxed crystal is itself among the listed phases, one from the Materials Project, and the Materials Project or the COD lists a sample in its space group.", "In its magnetic order, a distortion strains the crystal by up to 1.2% and shifts atoms by up to 0.04 Å, which is averaged out in the structure that is given.", "Spin–orbit coupling's change in the states at the Fermi level is so large that it may come from a sharp peak in the density of states, and is then unreliable."]}, "run_times": {"relaxation_and_ground_state": ["r²SCAN single point, 5 runs (6 atoms, spin-polarised): from 11 s (5×5×5 k-mesh) to 28 s (432 k-points, light settings) on 4 vCPUs (AMD EPYC), summing to 93 s.", "r²SCAN single point, 5 runs (12 atoms, spin-polarised): from 9 s (256 k-points, light settings) to 22 s (216 k-points, light settings) on 16 vCPUs (AMD EPYC), summing to 84 s.", "r²SCAN relaxation (6 atoms, 7×7×7 k-mesh, spin-polarised, 4 steps): 39 s on 4 vCPUs (AMD EPYC).", "r²SCAN relaxation (12 atoms, 196 k-points, spin-polarised, 5 steps): 38 s on 16 vCPUs (AMD EPYC).", "r²SCAN single point with band energies (12 atoms, 500 k-points, bands at 98 k-points, spin-polarised): 31 s on 16 vCPUs (AMD EPYC).", "r²SCAN single point with density of states (12 atoms, 108 k-points, 864-point k-mesh for the density of states, spin-polarised): 16 s on 16 vCPUs (AMD EPYC).", "r²SCAN+SOC single point with density of states (12 atoms, 108 k-points, 864-point k-mesh for the density of states): 10 min on 16 vCPUs (AMD EPYC).", "Together these used 3.6 vCPU-hours."]}}